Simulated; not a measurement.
{"formula": "Sr2ZnSn3", "space_group": "Pmm2", "property": "relaxed structure and formation energy", "method": {"name": "r²SCAN", "program": "dft", "known_error": "On alloys and other crystals with few anions or none in our tests, it missed measured formation enthalpies by 0.05 eV per atom and volumes by 1.5% on average. Its competing phases and elements may have used any of our builds. Put on one zero, their energies agreed within 0.13 meV per atom in nine of ten, but about one magnetic run in fifty ended in another state."}, "notes": ["A learned potential took the relaxation's first steps, and DFT finished it. No distortion of lower symmetry was looked for, except any that an order of spins or orbitals brings, so the crystal may be unstable against one.", "The values with spin–orbit coupling rest on a further run, with no atom moved. All the others leave it out.", "The hull is built from a list of measured and predicted phases of these elements, in the same method. Most of those were relaxed by a learned potential and then loosely by DFT, which in a few left the potential's cell as it was.", "The states at the Fermi level are averaged over about 0.1 eV.", "A label such as Sr1 counts that element's sites, in the structure's order.", "The formation energy is relative to fcc Sr (ferromagnetic in r²SCAN, unlike the real metal; the moments lower that metal by about 8 meV per Sr atom), hcp Zn and grey Sn.", "Our list of phases has no other structure of this formula, so none was compared.", "r²SCAN puts grey tin, the reference for Sn, about 0.1 eV per atom too far below white tin, the metal (against the real difference in Mehl et al., arXiv:2010.07168). So a metal's formation energy can be about 0.1 eV too high for each Sn atom, as our fit to measured intermetallics also finds, with a wide scatter. That changes its energy above the hull only where elemental Sn is a competing phase."], "values": {"formation_energy_eV_per_atom": -0.535, "energy_above_hull_meV_per_atom": 77, "cohesive_energy_eV_per_atom": 3.01, "band_gap_eV": 0.0, "states_at_fermi_level_per_eV_per_atom": 0.39, "unenhanced_sommerfeld_coefficient_mJ_per_K2_per_mol_of_atoms": 0.92, "density_g_per_cm3": 5.43, "volume_Å3_per_atom": 30.43, "magnetic_order": "none", "formation_energy_with_spin_orbit_eV_per_atom": -0.536, "band_gap_with_spin_orbit_eV": 0.0, "states_at_fermi_level_with_spin_orbit_per_eV_per_atom": 0.39, "dimensions_of_bonding": 3, "is_polar": true, "nearest_neighbours_Å": {"Zn–Sn": 2.59, "Sn–Sn": 2.83, "Sr–Sn": 3.51, "Sr–Zn": 3.57}, "neighbours": {"Sr1": "2 Zn at 3.57 Å and 10 Sn (4 at 3.59, 4 at 3.71 and 2 at 3.72 Å)", "Sr2": "8 Sn (2 at 3.51, 4 at 3.54 and 2 at 3.60 Å) and 4 Zn at 3.68 Å", "Zn": "3 Sn (2 at 2.59 and 1 at 2.60 Å) and 6 Sr (2 at 3.57 and 4 at 3.68 Å)", "Sn1": "1 Zn at 2.60 Å, 2 Sn at 2.83 Å and 6 Sr (4 at 3.54 and 2 at 3.72 Å)", "Sn2": "3 Sn (2 at 2.83 and 1 at 2.84 Å) and 6 Sr (4 at 3.59 and 2 at 3.60 Å)", "Sn3": "2 Zn at 2.59 Å, 1 Sn at 2.84 Å and 6 Sr (2 at 3.51 and 4 at 3.71 Å)"}, "lowest_mixture_of_other_formulas": [{"formula": "SrSn2", "space_group": "P6_3mc", "share_of_atoms": 0.5, "formation_energy_eV_per_atom": -0.604, "structure_is_by_analogy": true}, {"formula": "SrZnSn", "space_group": "P6_3/mmc", "share_of_atoms": 0.5, "formation_energy_eV_per_atom": -0.62, "structure_is_from": "the Materials Project"}], "energy_above_that_mixture_meV_per_atom": 77}, "structure": {"cell": {"a": 4.707, "b": 4.8, "c": 8.081}, "sites": [["Sr", "1a", 0, 0, 0], ["Sr", "1c", 0.5, 0, 0.4881], ["Zn", "1b", 0, 0.5, 0.6722], ["Sn", "1b", 0, 0.5, 0.351], ["Sn", "1d", 0.5, 0.5, 0.1564], ["Sn", "1d", 0.5, 0.5, 0.8046]], "relaxed_in": "r²SCAN", "before_relaxation": {"source": "a calculated one from the Alexandria database", "space_group": "Pmm2", "cell": {"a": 4.718, "b": 4.757, "c": 8.262}, "sites": [["Sr", "1a", 0, 0, 0], ["Sr", "1c", 0.5, 0, 0.4905], ["Zn", "1b", 0, 0.5, 0.6733], ["Sn", "1b", 0, 0.5, 0.3546], ["Sn", "1d", 0.5, 0.5, 0.1566], ["Sn", "1d", 0.5, 0.5, 0.8081]]}}, "notes_on_the_results": {"notes": ["No moments survive from a start with parallel spins."]}, "run_times": {"relaxation_and_ground_state": ["The learned potential PET-MAD, first guess at the structure, which DFT may not use (6 atoms): 22 s on 4 vCPUs (Intel Xeon).", "r²SCAN single point, 4 runs (6 atoms): from 12 s (180 k-points, light settings) to 23 s (75 k-points, spin-polarised) on 4 vCPUs (Intel Xeon), summing to 72 s.", "r²SCAN relaxation (6 atoms, 192 k-points, 5 steps): 33 s on 4 vCPUs (Intel Xeon).", "r²SCAN single point with band energies (6 atoms, 240 k-points, bands at 215 k-points): 11 s on 16 vCPUs (Intel Xeon).", "r²SCAN single point with density of states (6 atoms, 108 k-points, 864-point k-mesh for the density of states): 35 s on 4 vCPUs (Intel Xeon).", "r²SCAN+SOC single point with density of states (6 atoms, 108 k-points, 864-point k-mesh for the density of states): 34 s on 16 vCPUs (Intel Xeon).", "Together these used 23 vCPU-minutes."]}}